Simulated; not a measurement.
{"formula": "IrP2", "space_group": "P2_1/c", "property": "surface energy and band edges", "of": {"face": "(0 1 0)", "termination": "P, with Ir at 0.70 Å beneath it as cut"}, "method": {"name": "r²SCAN on a slab, with HSE06 for the band edges that are marked so", "program": "dft", "known_error": "In our tests on ten faces, ionisation energies were on average 0.4 eV off in HSE06 and 0.8 in r²SCAN, and up to 1.1 and 1.7 too low (MgO), and seven faces' affinities 0.3 and 0.4 eV off on average, and up to 0.9 and 1.2; the surface energy is untested."}, "notes": ["The band edges are the crystal's own, and leave out the face's states in the gap.", "The cut breaks 12.7 Ir–P (2.33 to 2.41 Å) bonds per nm², for the two new faces together.", "The slab is bare and stoichiometric. A learned potential (PET-OMat) chose its cut and starting positions, from which r²SCAN relaxed it, with its middle held. A reconstruction may have been missed.", "The values leave out spin–orbit coupling."], "values": {"surface_energy_J_per_m2": 1.88, "ionisation_energy_eV": 5.88, "electron_affinity_eV": 5.14, "ionisation_energy_hse06_eV": 6.1, "electron_affinity_hse06_eV": 4.93, "gap_at_face_eV": 0.11, "filled_surface_states_above_valence_top_eV": 0.63, "tensile_surface_stress_averaged_over_directions_N_per_m": 0.5, "outer_atoms_move_out_from_slab_middle_A": {"P": 0.01}}, "structure": {"cell": {"a": 5.771, "b": 5.806, "c": 5.87, "beta": 111.32}, "sites": [["Ir", "4e", 0.2278, 0.0011, 0.2085], ["P", "4e", 0.1654, 0.1235, 0.8119], ["P", "4e", 0.3422, 0.6183, 0.1298]], "relaxed_in": "r²SCAN", "starting_structure": "a calculated one from the Materials Project", "slab": {"atoms": 36, "thickness_A": 17.4, "surface_cell": {"a": 5.77, "b": 5.87, "gamma": 68.7}}}, "ground_state": {"method": "r²SCAN", "program": "dft", "energy_above_hull_meV_per_atom": 0, "magnetic_order": "none"}, "notes_on_the_results": {"notes": ["The band edges in HSE06 rest on its gap for the crystal, of 1.17 eV. In our tests on eight semiconductors of Ru or Ir, HSE06's gaps were 0.3 eV wider than measured on average, and r²SCAN's were the nearer in six.", "The remaining notes are on the crystal's structure and ground state.", "At its size, the gap in r²SCAN is typically 20 to 40% too narrow, by our tests, and can be under half the real one."]}, "run_times": {"this_property": ["The learned potential PET-OMat, first guess at the structure, which DFT may not use (12 atoms): 9 s on 4 vCPUs (Intel Xeon).", "The learned potential PET-OMat, screening and relaxations of candidate slabs, 3 runs (at most 128 atoms): from 36 s (1 face) to 3.1 min (14 faces) on 16 vCPUs (Intel Xeon), summing to 4.3 min.", "r²SCAN relaxation in a fixed cell, 7 runs (cell with vacuum): from 14 s (24 atoms, 16 k-points, 7 steps) to 48 s (36 atoms, 49 k-points, 5 steps) on 16 vCPUs (AMD EPYC), summing to 3.3 min.", "r²SCAN single point, 6 runs: from 13 s (12 atoms, 175 k-points) to 46 s (24 atoms, 25 k-points, cell with vacuum) on 4 vCPUs (AMD EPYC), summing to 2.2 min.", "r²SCAN single point, 6 runs: from 12 s (24 atoms, 16 k-points, cell with vacuum) to 76 s (36 atoms, 100 k-points, cell with vacuum) on 16 vCPUs (AMD EPYC), summing to 3.2 min.", "r²SCAN single point with band energies, 2 runs (36 atoms, 25 k-points, cell with vacuum): 37 s (bands at 28 k-points) and 83 s (bands at 38 k-points) on 16 vCPUs (AMD EPYC).", "r²SCAN single point with band energies, 2 runs (12 atoms, bands at 1 k-point): 9 s (80 k-points) and 10 s (96 k-points) on 4 vCPUs (AMD EPYC).", "HSE06 single point with band energies (12 atoms, 80 k-points, bands at 5 k-points): 36 s on 16 vCPUs (AMD EPYC).", "HSE06 single point, 3 runs (24 atoms, cell with vacuum): from 3.3 min (9 k-points) to 13 min (16 k-points) on 16 vCPUs (AMD EPYC), summing to 19 min.", "Together these used 8.9 vCPU-hours.", "These runs were for 3 cuts of its faces together."]}}